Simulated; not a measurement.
{"formula": "Ce2Zn5Sn", "space_group": "Cmcm", "property": "a calculation that gave no result", "of": {"calculation": "small strains"}, "method": {"name": "small strains, for the crystal as relaxed in r²SCAN", "program": "The DFT code for the ground state"}, "notes": ["The remaining notes are on the crystal's structure and ground state.", "r²SCAN leaves the 4f electron of trivalent Ce at the Fermi level, which can make an insulator a metal. A partly filled 4f shell has several states in r²SCAN, and a calculation can end in one that is up to 0.1 eV per atom above the lowest.", "r²SCAN can give a metal moments that are too large, or that the real one lacks, and can choose the wrong order."], "structure": {"cell": {"a": 4.488, "b": 16.499, "c": 9.027}, "sites": [["Ce", "4a", 0, 0, 0], ["Ce", "4c", 0, 0.2063, 0.25], ["Zn", "4c", 0, 0.3952, 0.25], ["Zn", "8f", 0, 0.186, 0.6093], ["Zn", "8f", 0, 0.3421, 0.5145], ["Sn", "4c", 0, 0.5565, 0.25]], "relaxed_in": "r²SCAN", "starting_structure": "a measured one from the Crystallography Open Database"}, "ground_state": {"method": "r²SCAN", "program": "dft", "energy_above_hull_meV_per_atom": 0, "magnetic_order": "ferromagnetic"}, "notes_on_the_results": {"notes": ["A strained cell's electrons did not reach self-consistency."]}, "run_times": {"this_calculation": ["r²SCAN relaxation in a fixed cell for the elastic constants, with its SCF unconverged, 5 runs (16 atoms, 1,183 k-points, spin-polarised): 28 to 54 min each on 16 vCPUs (AMD EPYC), summing to 3.2 h.", "r²SCAN relaxation in a fixed cell for the elastic constants (16 atoms, 1,183 k-points, spin-polarised, 4 steps): 46 min on 16 vCPUs (AMD EPYC).", "Together these used 63 vCPU-hours."]}}